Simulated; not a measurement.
{"formula": "SrHf7O15", "space_group": "P-1", "property": "elastic stiffness", "method": {"name": "r²SCAN, from the stresses under strains of about 1% with the atoms relaxed, at 0 K", "program": "dft", "known_error": "In our tests of r²SCAN on semiconductors and insulators without moments, the bulk modulus was typically 6% from the measured one (167 crystals), and the shear modulus 4%, mostly too high (57)."}, "notes": ["The constants are the independent ones, in Voigt's notation, with x along a and y in the plane of a and b.", "The first three moduli are a polycrystal's, as Hill's means of Reuss's and Voigt's bounds, and they give the sound speeds and the Debye temperature. The hydrostatic bulk modulus is a single crystal's, in the limit of zero pressure. The minimum conductivity is Cahill's estimate of what vibrations alone would carry in the same solid fully disordered, at high temperature, and isn't the crystal's.", "An elastically stable crystal can still have unstable vibrations.", "The values leave out spin–orbit coupling.", "The remaining notes are on the crystal's structure and ground state.", "The gap in r²SCAN is typically 20 to 30% too narrow, by our tests."], "values": {"bulk_modulus_GPa": 166, "shear_modulus_GPa": 77.8, "young_modulus_GPa": 202, "poisson_ratio": 0.3, "elastically_stable": true, "elastic_constants_GPa": {"C11": 197, "C12": 139, "C13": 107, "C22": 301, "C23": 97.8, "C33": 371, "C44": 67.3, "C55": 62.0, "C66": 122, "C14": 5.5, "C15": -26.8, "C16": 0.7, "C24": 1.8, "C25": -4.9, "C26": 4.1, "C34": 0.0, "C35": -10.2, "C36": 5.6, "C45": -2.4, "C46": -7.1, "C56": -5.3}, "density_g_per_cm3": 9.47, "hydrostatic_bulk_modulus_GPa": 159, "bulk_modulus_bounds_GPa": [159, 173], "shear_modulus_bounds_GPa": [70.4, 85.2], "universal_anisotropy_index": 1.1, "bulk_over_shear_modulus": 2.13, "young_moduli_along_x_y_z_GPa": [112, 198, 309], "linear_compressibilities_along_x_y_z_per_TPa": [3.79, 1.16, 1.35], "longitudinal_sound_speed_km_per_s": 5.34, "transverse_sound_speed_km_per_s": 2.87, "mean_sound_speed_km_per_s": 3.2, "debye_temperature_K": 416, "minimum_lattice_thermal_conductivity_W_per_m_K": 1.2}, "structure": {"cell": {"a": 7.337, "b": 7.368, "c": 10.238, "alpha": 88.3, "beta": 88.32, "gamma": 90}, "sites": [["Sr", "2i", 0.0049, 0.2524, 0.2426], ["Hf", "2i", 0.0056, 0.2465, 0.7448], ["Hf", "2i", 0.2413, 0.5227, 0.4876], ["Hf", "2i", 0.2432, 0.0137, 0.4957], ["Hf", "2i", 0.2645, 0.0207, 0.9953], ["Hf", "2i", 0.2731, 0.483, 1.0001], ["Hf", "2i", 0.4823, 0.2452, 0.74], ["Hf", "2i", 0.4968, 0.7276, 0.7321], ["O", "2i", 0.031, 0.4754, 0.6169], ["O", "2i", 0.0308, 0.9745, 0.3823], ["O", "2i", 0.0488, 0.9566, 0.116], ["O", "2i", 0.0694, 0.5532, 0.1176], ["O", "2i", 0.2355, 0.2649, 0.8747], ["O", "2i", 0.2523, 0.1951, 0.6407], ["O", "2i", 0.2574, 0.7077, 0.3325], ["O", "2i", 0.2688, 0.2857, 0.3898], ["O", "2i", 0.2709, 0.7731, 0.5978], ["O", "2i", 0.2862, 0.7535, 0.8891], ["O", "2i", 0.3035, 0.2385, 0.1178], ["O", "2i", 0.4536, 0.491, 0.6258], ["O", "2i", 0.462, 0.0048, 0.3604], ["O", "2i", 0.4667, 0.9183, 0.1052], ["O", "2i", 0.476, 0.5317, 0.1283]], "relaxed_in": "r²SCAN", "starting_structure": "a calculated one from the Open Quantum Materials Database"}, "ground_state": {"method": "r²SCAN", "program": "dft", "energy_above_hull_meV_per_atom": 73, "magnetic_order": "none"}, "run_times": {"this_property": ["r²SCAN relaxation in a fixed cell for the elastic constants, 3 runs (46 atoms, 36 k-points): from 5 s (5 steps) to 6 s (6 steps) on one H100 GPU, summing to 17 s.", "r²SCAN relaxation in a fixed cell for the elastic constants, 10 runs (46 atoms, 36 k-points): from 50 s to 1.8 min (both of those: 5 steps) on 16 vCPUs, summing to 12 min.", "Together these used 3.1 vCPU-hours and 17 s of an H100."]}}